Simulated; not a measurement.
{"formula": "SnSeS", "space_group": "P6_3mc", "property": "orbital make-up of the electronic states", "method": {"name": "r²SCAN+rVV10, with Löwdin's projections of the states", "program": "our DFT code", "known_error": "In our tests on 61 crystals, our DFT code and VASP agreed within 0.05 eV on a centre and 1 point on a share nine times in ten, but another choice of orbitals often changes a share by 10 to 60% of itself, and typically moves a centre by 0.1 eV, or by 0.3 for an early metal's d and 0.7 for a metal's p."}, "notes": ["Our DFT code projects the states on free atoms' orbitals, made orthogonal by Löwdin's method, and our own script averages over energy, so counts and shares are approximate.", "A shell's centre is the mean energy of the middle 80% of its filled states, over all its element's atoms, and its marks are the means around their 10% and 90% points. Its count includes its share of the bonds, so a formally empty shell has one too.", "Energies are from the valence-band top, and states are counted down to −17 eV. A shell may have gaps between its marks, so its centre is a mean and needn't be a level. Weight in a distant band can pull a mark far out, and the centre too.", "The shares of the highest filled and the lowest empty state are means over any states that are degenerate with them. Those within 0.3 eV can differ, since a flatter band nearby can outweigh that state.", "The rest of the states lies in shells that aren't named, such as most elements' outer s, or in no orbital, as between the atoms.", "These states are calculated without spin–orbit coupling, which would split Se 4p and Sn 5p.", "The remaining notes are on the crystal's structure and ground state.", "With spin–orbit coupling a gap in r²SCAN+rVV10 is usually too narrow, so it needn't be nearer the real one than the gap without."], "caution": "The crystal's structure or ground state is in some doubt; see the notes after the results.", "values": {"filled_shells": {"Sn 5s": {"electrons_per_atom": 1.2, "centre_eV": -7.52, "lower_mark_eV": -13.4, "upper_mark_eV": -5.3}, "Sn 5p": {"electrons_per_atom": 2.0, "centre_eV": null, "lower_mark_eV": null, "upper_mark_eV": -1.8}, "Se 4p": {"electrons_per_atom": 4.4, "centre_eV": -1.84, "lower_mark_eV": -5.2, "upper_mark_eV": -0.3}, "S 3p": {"electrons_per_atom": 4.5, "centre_eV": -2.23, "lower_mark_eV": -5.4, "upper_mark_eV": -0.5}}, "shares_within_0.3_eV_of_the_valence_band_top_percent": {"Se 4p": 64, "S 3p": 31, "Sn 5p": 2, "the rest": 2}, "shares_within_0.3_eV_of_the_conduction_band_bottom_percent": {"Sn 5s": 37, "S 3p": 28, "Se 4p": 27, "Sn 5p": 1, "the rest": 7}, "shares_of_the_highest_filled_state_percent": {"Se 4p": 76, "S 3p": 19, "Sn 5p": 3, "the rest": 2}, "shares_of_the_lowest_empty_state_percent": {"Sn 5s": 38, "S 3p": 28, "Se 4p": 26, "Sn 5p": 1, "the rest": 8}}, "structure": {"cell": {"a": 3.745, "c": 12.157}, "sites": [["Sn", "2b", "1/3", "2/3", 0], ["Se", "2a", 0, 0, 0.131], ["S", "2b", "1/3", "2/3", 0.3809]], "relaxed_in": "r²SCAN+rVV10", "starting_structure": "a calculated one from the Open Quantum Materials Database"}, "ground_state": {"method": "r²SCAN+rVV10", "program": "our DFT code", "energy_above_hull_meV_per_atom": 13, "magnetic_order": "none"}, "notes_on_the_results": {"notes": ["Part of Sn 5p lies far down, among the s bands, which pull its lower mark down to −12.8 eV, and can pull its centre too, which comes out at −5.39 eV, so neither is given as a value.", "The remaining notes are on the crystal's structure and ground state.", "Another structure of this formula, one from OQMD in space group Pmn2_1, lies 8 meV per atom below the crystal.", "At its size, the gap in r²SCAN+rVV10 is typically 20 to 40% too narrow, by our tests, and can be under half the real one."]}, "run_times": {"this_property": ["Our DFT code, r²SCAN+rVV10 single point with density of states (6 atoms, 192 k-points, 1,445-point k-mesh for the density of states): 10 s on 16 vCPUs (AMD EPYC)."]}}